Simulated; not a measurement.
{"material": "amorphous MgZrO₃ on 4H-SiC", "family": "amorphous insulators on GaN and silicon carbide", "design": {"channel": "4H-SiC", "host": "Mg", "guest": "Zr", "share": 0.5, "nitrogen": 0}, "what": "one periodic stack of amorphous MgZrO₃ and 4H-SiC(0001), with two interfaces", "formula": "Mg21Zr21C120H24O75Si120", "method": "Quenched from the melt with the learned potential PET-MAD, and partly relaxed in r²SCAN with the channel's inner planes held. The barriers use this stack's line-up, HSE06 edges for the channel, and dielectric-dependent PBE0 edges for the vibrating glass. The channel is two mirrored halves, whose backs are capped with hydrogen and face each other across a gap.", "check_against_measurements": {"summary": "Barriers for holes were compared with 18 photoemission values from three groups, mostly of simple oxides on GaN. A change of insulator within one group's values was 0.63 eV off, against 1.03 eV for predicting no change, but among the metal oxides alone it was hardly better than predicting no change. Barriers for electrons failed the same check (1.6 eV off, no better than no change), and oxynitrides, the interface's own dipole and the other properties are unchecked.", "properties": {"barrier for holes": {"bar": "missed, with an error in a change of 0.63 eV, where 0.5 was allowed and predicting no change gives 1.03", "least_change_taken_as_resolved": "0.65 eV"}}, "failed": {"barrier for electrons": "an error in a change of 1.63 eV, against a bar of 0.50 and 1.60 for predicting no change"}}, "caveats": ["The hybrid's gaps of these glasses can miss those of real films by about 2 eV either way. Silica's is 9.9 eV against a measured 8.9 (Afanas'ev and Stesmans, 2000), and MgO's barriers on GaN are 2.3 eV for holes and 0.1 for electrons, against a measured 1.2 and 2.8 (Supardan and colleagues, 2019)."], "caution": "Some of these results are doubtful; see the notes after them.", "quench_ps": 14.1, "barriers_ev": {"electrons": 0.597, "holes": 2.229}, "r2scan_gap_at_one_k_point_ev": 2.213, "largest_force_left_ev_angstrom": 0.098, "structure_from_learned_potential": {"lattice_angstrom": [[9.228, 5.328, 0.0], [-9.228, 5.328, 0.0], [0.0, 0.0, 43.54]], "sites_fractional": [["Si", 0.9989, 0.5035, 0.6291], ["Si", 0.167, 0.8376, 0.6299], ["Si", 0.9977, 0.0015, 0.6288], ["Si", 0.1629, 0.3349, 0.6295], ["Si", 0.3309, 0.6689, 0.6294], ["Si", 0.3309, 0.1705, 0.6294], ["Si", 0.4984, 0.5024, 0.6296], ["Si", 0.6628, 0.8347, 0.63], ["Si", 0.4991, 0.0028, 0.6284], ["Si", 0.6624, 0.3349, 0.6296], ["Si", 0.8312, 0.6699, 0.6284], ["Si", 0.8316, 0.1718, 0.6299], ["C", 0.1656, 0.6688, 0.615], ["C", 0.3332, 0.0045, 0.6154], ["C", 0.1644, 0.1695, 0.6148], ["C", 0.3311, 0.5013, 0.6158], ["C", 0.4976, 0.8346, 0.615], ["C", 0.4977, 0.3365, 0.615], ["C", 0.6641, 0.6688, 0.6151], ["C", 0.8299, 0.0024, 0.6161], ["C", 0.6656, 0.1696, 0.6149], ["C", 0.8312, 0.5018, 0.6154], ["C", 0.9985, 0.8353, 0.6148], ["C", 0.9985, 0.3361, 0.6152], ["Si", 0.1665, 0.667, 0.5717], ["Si", 0.3332, 0.0009, 0.5717], ["Si", 0.1664, 0.1673, 0.5715], ["Si", 0.3328, 0.5, 0.5718], ["Si", 0.4995, 0.8334, 0.5716], ["Si", 0.4995, 0.3338, 0.5716], ["Si", 0.6661, 0.667, 0.5716], ["Si", 0.8324, 0.0003, 0.572], ["Si", 0.6666, 0.1672, 0.5716], ["Si", 0.833, 0.5003, 0.5717], ["Si", 0.9998, 0.8336, 0.5716], ["Si", 0.9998, 0.3337, 0.5716], ["C", 0.1667, 0.5, 0.5572], ["C", 0.3333, 0.8333, 0.5572], ["C", 0.1667, 1.0, 0.5572], ["C", 0.3333, 0.3333, 0.5572], ["C", 0.5, 0.6667, 0.5572], ["C", 0.5, 0.1667, 0.5572], ["C", 0.6667, 0.5, 0.5572], ["C", 0.8333, 0.8333, 0.5572], ["C", 0.6667, 1.0, 0.5572], ["C", 0.8333, 0.3333, 0.5572], ["C", 0.0, 0.6667, 0.5572], ["C", 0.0, 0.1667, 0.5572], ["Si", 0.1667, 0.5, 0.5137], ["Si", 0.3333, 0.8333, 0.5137], ["Si", 0.1667, 1.0, 0.5137], ["Si", 0.3333, 0.3333, 0.5137], ["Si", 0.5, 0.6667, 0.5137], ["Si", 0.5, 0.1667, 0.5137], ["Si", 0.6667, 0.5, 0.5137], ["Si", 0.8333, 0.8333, 0.5137], ["Si", 0.6667, 1.0, 0.5137], ["Si", 0.8333, 0.3333, 0.5137], ["Si", 0.0, 0.6667, 0.5137], ["Si", 0.0, 0.1667, 0.5137], ["C", 0.1667, 0.6667, 0.4993], ["C", 0.3333, 0.0, 0.4993], ["C", 0.1667, 0.1667, 0.4993], ["C", 0.3333, 0.5, 0.4993], ["C", 0.5, 0.8333, 0.4993], ["C", 0.5, 0.3333, 0.4993], ["C", 0.6667, 0.6667, 0.4993], ["C", 0.8333, 0.0, 0.4993], ["C", 0.6667, 0.1667, 0.4993], ["C", 0.8333, 0.5, 0.4993], ["C", 0.0, 0.8333, 0.4993], ["C", 0.0, 0.3333, 0.4993], ["Si", 0.1667, 0.6667, 0.4559], ["Si", 0.3333, 0.0, 0.4559], ["Si", 0.1667, 0.1667, 0.4559], ["Si", 0.3333, 0.5, 0.4559], ["Si", 0.5, 0.8333, 0.4559], ["Si", 0.5, 0.3333, 0.4559], ["Si", 0.6667, 0.6667, 0.4559], ["Si", 0.8333, 0.0, 0.4559], ["Si", 0.6667, 0.1667, 0.4559], ["Si", 0.8333, 0.5, 0.4559], ["Si", 0.0, 0.8333, 0.4559], ["Si", 0.0, 0.3333, 0.4559], ["C", 1.0, 0.5, 0.4416], ["C", 0.1667, 0.8333, 0.4416], ["C", 0.0, 0.0, 0.4416], ["C", 0.1667, 0.3333, 0.4416], ["C", 0.3333, 0.6667, 0.4416], ["C", 0.3333, 0.1667, 0.4416], ["C", 0.5, 0.5, 0.4416], ["C", 0.6667, 0.8333, 0.4416], ["C", 0.5, 1.0, 0.4416], ["C", 0.6667, 0.3333, 0.4416], ["C", 0.8333, 0.6667, 0.4416], ["C", 0.8333, 0.1667, 0.4416], ["Si", 1.0, 0.5, 0.3981], ["Si", 0.1667, 0.8333, 0.3981], ["Si", 0.0, 0.0, 0.3981], ["Si", 0.1667, 0.3333, 0.3981], ["Si", 0.3333, 0.6667, 0.3981], ["Si", 0.3333, 0.1667, 0.3981], ["Si", 0.5, 0.5, 0.3981], ["Si", 0.6667, 0.8333, 0.3981], ["Si", 0.5, 1.0, 0.3981], ["Si", 0.6667, 0.3333, 0.3981], ["Si", 0.8333, 0.6667, 0.3981], ["Si", 0.8333, 0.1667, 0.3981], ["C", 0.1667, 0.6667, 0.3836], ["C", 0.3333, 0.0, 0.3836], ["C", 0.1667, 0.1667, 0.3836], ["C", 0.3333, 0.5, 0.3836], ["C", 0.5, 0.8333, 0.3836], ["C", 0.5, 0.3333, 0.3836], ["C", 0.6667, 0.6667, 0.3836], ["C", 0.8333, 0.0, 0.3836], ["C", 0.6667, 0.1667, 0.3836], ["C", 0.8333, 0.5, 0.3836], ["C", 0.0, 0.8333, 0.3836], ["C", 0.0, 0.3333, 0.3836], ["H", 0.1667, 0.6667, 0.359], ["H", 0.3333, 0.0, 0.359], ["H", 0.1667, 0.1667, 0.359], ["H", 0.3333, 0.5, 0.359], ["H", 0.5, 0.8333, 0.359], ["H", 0.5, 0.3333, 0.359], ["H", 0.6667, 0.6667, 0.359], ["H", 0.8333, 0.0, 0.359], ["H", 0.6667, 0.1667, 0.359], ["H", 0.8333, 0.5, 0.359], ["H", 0.0, 0.8333, 0.359], ["H", 0.0, 0.3333, 0.359], ["Si", 0.0048, 0.5023, 0.9991], ["Si", 0.1697, 0.833, 0.9992], ["Si", 0.9998, 0.9982, 0.9986], ["Si", 0.1697, 0.3321, 1.0], ["Si", 0.3348, 0.6661, 0.0002], ["Si", 0.3372, 0.1675, 0.9994], ["Si", 0.5014, 0.4979, 0.9996], ["Si", 0.6687, 0.8325, 0.9988], ["Si", 0.503, 0.0012, 0.9991], ["Si", 0.6687, 0.3345, 0.0017], ["Si", 0.8373, 0.6672, 0.0003], ["Si", 0.8381, 0.1691, 0.0009], ["C", 0.1691, 0.6676, 0.0144], ["C", 0.3359, 0.0003, 0.0136], ["C", 0.1677, 0.1646, 0.0134], ["C", 0.3354, 0.4992, 0.0141], ["C", 0.5026, 0.8339, 0.0135], ["C", 0.5009, 0.3329, 0.0149], ["C", 0.6684, 0.6661, 0.0137], ["C", 0.8346, 0.9994, 0.0138], ["C", 0.6693, 0.1666, 0.0143], ["C", 0.8377, 0.5011, 0.0145], ["C", 0.0032, 0.8345, 0.0137], ["C", 0.0045, 0.3356, 0.0142], ["Si", 0.1669, 0.6669, 0.0577], ["Si", 0.3337, 0.0, 0.0574], ["Si", 0.1666, 0.166, 0.0574], ["Si", 0.3337, 0.4998, 0.0577], ["Si", 0.5005, 0.8336, 0.0574], ["Si", 0.4997, 0.3332, 0.0581], ["Si", 0.6668, 0.6666, 0.0575], ["Si", 0.8335, 0.9996, 0.0576], ["Si", 0.6668, 0.1663, 0.0579], ["Si", 0.8345, 0.5004, 0.0579], ["Si", 0.0007, 0.8339, 0.0575], ["Si", 0.001, 0.3341, 0.0578], ["C", 0.1667, 0.5, 0.0722], ["C", 0.3333, 0.8333, 0.0722], ["C", 0.1667, 1.0, 0.0722], ["C", 0.3333, 0.3333, 0.0722], ["C", 0.5, 0.6667, 0.0722], ["C", 0.5, 0.1667, 0.0722], ["C", 0.6667, 0.5, 0.0722], ["C", 0.8333, 0.8333, 0.0722], ["C", 0.6667, 1.0, 0.0722], ["C", 0.8333, 0.3333, 0.0722], ["C", 0.0, 0.6667, 0.0722], ["C", 0.0, 0.1667, 0.0722], ["Si", 0.1667, 0.5, 0.1157], ["Si", 0.3333, 0.8333, 0.1157], ["Si", 0.1667, 1.0, 0.1157], ["Si", 0.3333, 0.3333, 0.1157], ["Si", 0.5, 0.6667, 0.1157], ["Si", 0.5, 0.1667, 0.1157], ["Si", 0.6667, 0.5, 0.1157], ["Si", 0.8333, 0.8333, 0.1157], ["Si", 0.6667, 1.0, 0.1157], ["Si", 0.8333, 0.3333, 0.1157], ["Si", 0.0, 0.6667, 0.1157], ["Si", 0.0, 0.1667, 0.1157], ["C", 0.1667, 0.6667, 0.1301], ["C", 0.3333, 0.0, 0.1301], ["C", 0.1667, 0.1667, 0.1301], ["C", 0.3333, 0.5, 0.1301], ["C", 0.5, 0.8333, 0.1301], ["C", 0.5, 0.3333, 0.1301], ["C", 0.6667, 0.6667, 0.1301], ["C", 0.8333, 0.0, 0.1301], ["C", 0.6667, 0.1667, 0.1301], ["C", 0.8333, 0.5, 0.1301], ["C", 0.0, 0.8333, 0.1301], ["C", 0.0, 0.3333, 0.1301], ["Si", 0.1667, 0.6667, 0.1735], ["Si", 0.3333, 0.0, 0.1735], ["Si", 0.1667, 0.1667, 0.1735], ["Si", 0.3333, 0.5, 0.1735], ["Si", 0.5, 0.8333, 0.1735], ["Si", 0.5, 0.3333, 0.1735], ["Si", 0.6667, 0.6667, 0.1735], ["Si", 0.8333, 0.0, 0.1735], ["Si", 0.6667, 0.1667, 0.1735], ["Si", 0.8333, 0.5, 0.1735], ["Si", 0.0, 0.8333, 0.1735], ["Si", 0.0, 0.3333, 0.1735], ["C", 1.0, 0.5, 0.1878], ["C", 0.1667, 0.8333, 0.1878], ["C", 0.0, 0.0, 0.1878], ["C", 0.1667, 0.3333, 0.1878], ["C", 0.3333, 0.6667, 0.1878], ["C", 0.3333, 0.1667, 0.1878], ["C", 0.5, 0.5, 0.1878], ["C", 0.6667, 0.8333, 0.1878], ["C", 0.5, 1.0, 0.1878], ["C", 0.6667, 0.3333, 0.1878], ["C", 0.8333, 0.6667, 0.1878], ["C", 0.8333, 0.1667, 0.1878], ["Si", 1.0, 0.5, 0.2313], ["Si", 0.1667, 0.8333, 0.2313], ["Si", 0.0, 0.0, 0.2313], ["Si", 0.1667, 0.3333, 0.2313], ["Si", 0.3333, 0.6667, 0.2313], ["Si", 0.3333, 0.1667, 0.2313], ["Si", 0.5, 0.5, 0.2313], ["Si", 0.6667, 0.8333, 0.2313], ["Si", 0.5, 1.0, 0.2313], ["Si", 0.6667, 0.3333, 0.2313], ["Si", 0.8333, 0.6667, 0.2313], ["Si", 0.8333, 0.1667, 0.2313], ["C", 0.1667, 0.6667, 0.2458], ["C", 0.3333, 0.0, 0.2458], ["C", 0.1667, 0.1667, 0.2458], ["C", 0.3333, 0.5, 0.2458], ["C", 0.5, 0.8333, 0.2458], ["C", 0.5, 0.3333, 0.2458], ["C", 0.6667, 0.6667, 0.2458], ["C", 0.8333, 0.0, 0.2458], ["C", 0.6667, 0.1667, 0.2458], ["C", 0.8333, 0.5, 0.2458], ["C", 0.0, 0.8333, 0.2458], ["C", 0.0, 0.3333, 0.2458], ["H", 0.1667, 0.6667, 0.2704], ["H", 0.3333, 0.0, 0.2704], ["H", 0.1667, 0.1667, 0.2704], ["H", 0.3333, 0.5, 0.2704], ["H", 0.5, 0.8333, 0.2704], ["H", 0.5, 0.3333, 0.2704], ["H", 0.6667, 0.6667, 0.2704], ["H", 0.8333, 0.0, 0.2704], ["H", 0.6667, 0.1667, 0.2704], ["H", 0.8333, 0.5, 0.2704], ["H", 0.0, 0.8333, 0.2704], ["H", 0.0, 0.3333, 0.2704], ["O", 0.2713, 0.1408, 0.9059], ["O", 0.0271, 0.8359, 0.8438], ["O", 0.8142, 0.3335, 0.7265], ["Zr", 0.007, 0.8597, 0.7554], ["Mg", 0.4301, 0.5603, 0.8648], ["Zr", 0.7761, 0.9704, 0.8708], ["O", 0.658, 0.0172, 0.7234], ["O", 0.0057, 0.5623, 0.7816], ["Mg", 0.4982, 0.3314, 0.6933], ["O", 0.9976, 0.506, 0.6675], ["O", 0.6436, 0.0344, 0.846], ["O", 0.7264, 0.3332, 0.7865], ["Mg", 0.6201, 0.9071, 0.812], ["Mg", 0.3099, 0.8742, 0.8106], ["O", 0.324, 0.9801, 0.8515], ["O", 0.3339, 0.6605, 0.9626], ["O", 0.1653, 0.0172, 0.7269], ["Zr", 0.165, 0.5204, 0.8079], ["O", 0.7714, 0.5784, 0.8405], ["O", 0.3422, 0.1702, 0.9613], ["O", 0.6615, 0.8015, 0.8999], ["O", 0.4947, 0.4598, 0.8349], ["O", 0.3035, 0.7063, 0.7828], ["O", 0.9589, 0.4503, 0.8389], ["Mg", 0.3232, 0.5022, 0.6946], ["O", 0.1564, 0.337, 0.6684], ["O", 0.5254, 0.1399, 0.9088], ["Mg", 0.826, 0.8144, 0.9296], ["Mg", 0.1447, 0.3309, 0.7539], ["Mg", 0.4533, 0.4067, 0.7554], ["O", 0.6467, 0.325, 0.6668], ["O", 0.006, 0.012, 0.6661], ["O", 0.0412, 0.3067, 0.7935], ["Zr", 0.4937, 0.7606, 0.9285], ["O", 0.171, 0.3276, 0.9618], ["O", 0.8483, 0.18, 0.9629], ["Mg", 0.6788, 0.5014, 0.9389], ["Zr", 0.1501, 0.1493, 0.6956], ["Mg", 0.6551, 0.1728, 0.6895], ["O", 0.3225, 0.3328, 0.719], ["O", 0.6697, 0.3388, 0.9643], ["O", 0.9854, 0.9943, 0.9604], ["Zr", 0.1543, 0.0123, 0.8671], ["Zr", 0.3405, 0.0626, 0.7551], ["Mg", 0.2986, 0.3384, 0.8181], ["O", 0.8336, 0.6523, 0.9069], ["O", 0.8278, 0.8294, 0.7254], ["O", 0.9243, 0.1879, 0.8509], ["O", 0.1717, 0.8316, 0.9613], ["O", 0.5334, 0.7248, 0.836], ["O", 0.9712, 0.0143, 0.7727], ["O", 0.6468, 0.5, 0.7223], ["O", 0.6254, 0.51, 0.7809], ["Zr", 0.9796, 0.3506, 0.6997], ["Zr", 0.6577, 0.1651, 0.7569], ["O", 0.8718, 0.7077, 0.7863], ["O", 0.6512, 0.8216, 0.6679], ["Zr", 0.8034, 0.2481, 0.8263], ["O", 0.8001, 0.1164, 0.9075], ["O", 0.2362, 0.4607, 0.8444], ["O", 0.1676, 0.1481, 0.835], ["O", 0.9788, 0.6755, 0.73], ["Zr", 0.9728, 0.6536, 0.8241], ["Zr", 0.7087, 0.2188, 0.9319], ["O", 0.1487, 0.8524, 0.904], ["Mg", 0.9864, 0.105, 0.8144], ["Zr", 0.7863, 0.964, 0.7509], ["Zr", 0.3297, 0.0, 0.9304], ["Mg", 0.004, 0.6835, 0.6858], ["O", 0.3262, 0.1843, 0.6672], ["O", 0.7613, 0.0919, 0.7857], ["O", 0.6492, 0.2838, 0.8467], ["O", 0.8093, 0.9045, 0.8293], ["Zr", 0.6677, 0.6633, 0.8165], ["Zr", 0.803, 0.5177, 0.7579], ["Zr", 0.0018, 0.6501, 0.9262], ["O", 0.8268, 0.6716, 0.6668], ["O", 0.4927, 0.6758, 0.7189], ["O", 0.8333, 0.1934, 0.6677], ["Mg", 0.4375, 0.6642, 0.7636], ["O", 0.5008, 0.5059, 0.6682], ["O", 0.5053, 0.0076, 0.9611], ["O", 0.1833, 0.698, 0.8347], ["O", 0.379, 0.557, 0.9101], ["O", 0.8124, 0.4054, 0.9108], ["O", 0.514, 0.1779, 0.7254], ["O", 0.1318, 0.3152, 0.9068], ["O", 0.6685, 0.8268, 0.9607], ["Mg", 0.1639, 0.6762, 0.7487], ["O", 0.1798, 0.887, 0.7789], ["O", 0.3881, 0.2318, 0.7818], ["O", 0.5016, 0.4861, 0.9618], ["O", 0.3371, 0.6693, 0.6676], ["O", 0.3223, 0.4622, 0.7785], ["Mg", 0.1805, 0.4986, 0.9354], ["O", 0.8418, 0.667, 0.9625], ["Zr", 0.6756, 0.6752, 0.6968], ["Mg", 0.0647, 0.395, 0.8726], ["Mg", 0.7086, 0.4576, 0.8781], ["O", 0.4042, 0.8571, 0.9063], ["O", 0.1136, 0.5787, 0.9004], ["Mg", 0.5187, 0.0956, 0.8659], ["Zr", 0.9838, 0.1461, 0.9301], ["O", 0.0044, 0.189, 0.7218], ["O", 0.4797, 0.0243, 0.7817], ["O", 0.3251, 0.846, 0.7261], ["O", 0.0184, 0.5123, 0.9612], ["O", 0.5083, 0.0012, 0.6665], ["O", 0.1556, 0.4933, 0.7244], ["Mg", 0.2413, 0.7688, 0.8768], ["Mg", 0.5687, 0.3472, 0.813], ["O", 0.1661, 0.8347, 0.6664], ["Zr", 0.3549, 0.3441, 0.926], ["Zr", 0.4587, 0.839, 0.6981], ["O", 0.5364, 0.4182, 0.9042], ["O", 0.6377, 0.7979, 0.7763], ["O", 0.9571, 0.9923, 0.8968]]}, "structure_after_r2scan": {"lattice_angstrom": [[9.228, 5.328, 0.0], [-9.228, 5.328, 0.0], [0.0, 0.0, 43.54]], "sites_fractional": [["Si", 0.9989, 0.5014, 0.6293], ["Si", 0.167, 0.8358, 0.6301], ["Si", 0.9976, 0.9996, 0.6289], ["Si", 0.163, 0.3331, 0.6296], ["Si", 0.3309, 0.6673, 0.6295], ["Si", 0.3311, 0.1685, 0.6295], ["Si", 0.4985, 0.5004, 0.6296], ["Si", 0.6633, 0.8331, 0.6301], ["Si", 0.4996, 0.0013, 0.6287], ["Si", 0.6625, 0.3329, 0.6297], ["Si", 0.8315, 0.6681, 0.6285], ["Si", 0.8318, 0.1701, 0.63], ["C", 0.1655, 0.6673, 0.6151], ["C", 0.3333, 0.0027, 0.6155], ["C", 0.1645, 0.1677, 0.6149], ["C", 0.3313, 0.4998, 0.6159], ["C", 0.4979, 0.8334, 0.6151], ["C", 0.4978, 0.3348, 0.615], ["C", 0.6644, 0.6673, 0.6152], ["C", 0.8302, 0.0011, 0.6161], ["C", 0.6658, 0.168, 0.6149], ["C", 0.8313, 0.5002, 0.6155], ["C", 0.9986, 0.8339, 0.6148], ["C", 0.9987, 0.3346, 0.6152], ["Si", 0.1665, 0.6667, 0.5718], ["Si", 0.3333, 0.0005, 0.5719], ["Si", 0.1664, 0.167, 0.5716], ["Si", 0.3328, 0.4996, 0.5719], ["Si", 0.4996, 0.8332, 0.5717], ["Si", 0.4996, 0.3335, 0.5717], ["Si", 0.6662, 0.6667, 0.5716], ["Si", 0.8324, 0.0001, 0.5721], ["Si", 0.6666, 0.1669, 0.5716], ["Si", 0.833, 0.4999, 0.5718], ["Si", 0.9998, 0.8333, 0.5716], ["Si", 0.9998, 0.3335, 0.5717], ["C", 0.1667, 0.5, 0.5572], ["C", 0.3333, 0.8333, 0.5572], ["C", 0.1667, 1.0, 0.5572], ["C", 0.3333, 0.3333, 0.5572], ["C", 0.5, 0.6667, 0.5572], ["C", 0.5, 0.1667, 0.5572], ["C", 0.6667, 0.5, 0.5572], ["C", 0.8333, 0.8333, 0.5572], ["C", 0.6667, 1.0, 0.5572], ["C", 0.8333, 0.3333, 0.5572], ["C", 0.0, 0.6667, 0.5572], ["C", 0.0, 0.1667, 0.5572], ["Si", 0.1667, 0.5, 0.5137], ["Si", 0.3333, 0.8333, 0.5137], ["Si", 0.1667, 1.0, 0.5137], ["Si", 0.3333, 0.3333, 0.5137], ["Si", 0.5, 0.6667, 0.5137], ["Si", 0.5, 0.1667, 0.5137], ["Si", 0.6667, 0.5, 0.5137], ["Si", 0.8333, 0.8333, 0.5137], ["Si", 0.6667, 1.0, 0.5137], ["Si", 0.8333, 0.3333, 0.5137], ["Si", 0.0, 0.6667, 0.5137], ["Si", 0.0, 0.1667, 0.5137], ["C", 0.1667, 0.6667, 0.4993], ["C", 0.3333, 0.0, 0.4993], ["C", 0.1667, 0.1667, 0.4993], ["C", 0.3333, 0.5, 0.4993], ["C", 0.5, 0.8333, 0.4993], ["C", 0.5, 0.3333, 0.4993], ["C", 0.6667, 0.6667, 0.4993], ["C", 0.8333, 0.0, 0.4993], ["C", 0.6667, 0.1667, 0.4993], ["C", 0.8333, 0.5, 0.4993], ["C", 0.0, 0.8333, 0.4993], ["C", 0.0, 0.3333, 0.4993], ["Si", 0.1667, 0.6667, 0.4559], ["Si", 0.3333, 0.0, 0.4559], ["Si", 0.1667, 0.1667, 0.4559], ["Si", 0.3333, 0.5, 0.4559], ["Si", 0.5, 0.8333, 0.4559], ["Si", 0.5, 0.3333, 0.4559], ["Si", 0.6667, 0.6667, 0.4559], ["Si", 0.8333, 0.0, 0.4559], ["Si", 0.6667, 0.1667, 0.4559], ["Si", 0.8333, 0.5, 0.4559], ["Si", 0.0, 0.8333, 0.4559], ["Si", 0.0, 0.3333, 0.4559], ["C", 1.0, 0.5, 0.4416], ["C", 0.1667, 0.8333, 0.4416], ["C", 0.0, 0.0, 0.4416], ["C", 0.1667, 0.3333, 0.4416], ["C", 0.3333, 0.6667, 0.4416], ["C", 0.3333, 0.1667, 0.4416], ["C", 0.5, 0.5, 0.4416], ["C", 0.6667, 0.8333, 0.4416], ["C", 0.5, 1.0, 0.4416], ["C", 0.6667, 0.3333, 0.4416], ["C", 0.8333, 0.6667, 0.4416], ["C", 0.8333, 0.1667, 0.4416], ["Si", 1.0, 0.5, 0.3981], ["Si", 0.1667, 0.8333, 0.3981], ["Si", 0.0, 0.0, 0.3981], ["Si", 0.1667, 0.3333, 0.3981], ["Si", 0.3333, 0.6667, 0.3981], ["Si", 0.3333, 0.1667, 0.3981], ["Si", 0.5, 0.5, 0.3981], ["Si", 0.6667, 0.8333, 0.3981], ["Si", 0.5, 1.0, 0.3981], ["Si", 0.6667, 0.3333, 0.3981], ["Si", 0.8333, 0.6667, 0.3981], ["Si", 0.8333, 0.1667, 0.3981], ["C", 0.1667, 0.6667, 0.3836], ["C", 0.3333, 0.0, 0.3836], ["C", 0.1667, 0.1667, 0.3836], ["C", 0.3333, 0.5, 0.3836], ["C", 0.5, 0.8333, 0.3836], ["C", 0.5, 0.3333, 0.3836], ["C", 0.6667, 0.6667, 0.3836], ["C", 0.8333, 0.0, 0.3836], ["C", 0.6667, 0.1667, 0.3836], ["C", 0.8333, 0.5, 0.3836], ["C", 0.0, 0.8333, 0.3836], ["C", 0.0, 0.3333, 0.3836], ["H", 0.1667, 0.6667, 0.359], ["H", 0.3333, 0.0, 0.359], ["H", 0.1667, 0.1667, 0.359], ["H", 0.3333, 0.5, 0.359], ["H", 0.5, 0.8333, 0.359], ["H", 0.5, 0.3333, 0.359], ["H", 0.6667, 0.6667, 0.359], ["H", 0.8333, 0.0, 0.359], ["H", 0.6667, 0.1667, 0.359], ["H", 0.8333, 0.5, 0.359], ["H", 0.0, 0.8333, 0.359], ["H", 0.0, 0.3333, 0.359], ["Si", 0.0037, 0.5008, 0.9992], ["Si", 0.1685, 0.8315, 0.9995], ["Si", 0.9984, 0.9968, 0.9991], ["Si", 0.1686, 0.3307, 0.0002], ["Si", 0.3338, 0.6647, 0.0002], ["Si", 0.3358, 0.1659, 0.9995], ["Si", 0.5005, 0.496, 0.9996], ["Si", 0.667, 0.8305, 0.9991], ["Si", 0.502, 1.0, 0.9994], ["Si", 0.6676, 0.3326, 0.0018], ["Si", 0.8359, 0.6653, 0.0004], ["Si", 0.8369, 0.1674, 0.001], ["C", 0.1684, 0.6663, 0.0144], ["C", 0.3348, 0.999, 0.0138], ["C", 0.1668, 0.1633, 0.0136], ["C", 0.3348, 0.4981, 0.0141], ["C", 0.5013, 0.8325, 0.0136], ["C", 0.5, 0.3314, 0.015], ["C", 0.6674, 0.6645, 0.0138], ["C", 0.8332, 0.998, 0.014], ["C", 0.6686, 0.1654, 0.0146], ["C", 0.8364, 0.4994, 0.0146], ["C", 0.0019, 0.833, 0.0138], ["C", 0.0034, 0.3341, 0.0143], ["Si", 0.1668, 0.6666, 0.0576], ["Si", 0.3335, 0.9998, 0.0574], ["Si", 0.1665, 0.1657, 0.0574], ["Si", 0.3336, 0.4995, 0.0576], ["Si", 0.5003, 0.8333, 0.0574], ["Si", 0.4996, 0.3329, 0.058], ["Si", 0.6665, 0.6661, 0.0574], ["Si", 0.8331, 0.9993, 0.0576], ["Si", 0.6667, 0.166, 0.0579], ["Si", 0.8343, 0.5001, 0.0578], ["Si", 0.0005, 0.8335, 0.0575], ["Si", 0.0008, 0.3339, 0.0577], ["C", 0.1667, 0.5, 0.0722], ["C", 0.3333, 0.8333, 0.0722], ["C", 0.1667, 1.0, 0.0722], ["C", 0.3333, 0.3333, 0.0722], ["C", 0.5, 0.6667, 0.0722], ["C", 0.5, 0.1667, 0.0722], ["C", 0.6667, 0.5, 0.0722], ["C", 0.8333, 0.8333, 0.0722], ["C", 0.6667, 1.0, 0.0722], ["C", 0.8333, 0.3333, 0.0722], ["C", 0.0, 0.6667, 0.0722], ["C", 0.0, 0.1667, 0.0722], ["Si", 0.1667, 0.5, 0.1157], ["Si", 0.3333, 0.8333, 0.1157], ["Si", 0.1667, 1.0, 0.1157], ["Si", 0.3333, 0.3333, 0.1157], ["Si", 0.5, 0.6667, 0.1157], ["Si", 0.5, 0.1667, 0.1157], ["Si", 0.6667, 0.5, 0.1157], ["Si", 0.8333, 0.8333, 0.1157], ["Si", 0.6667, 1.0, 0.1157], ["Si", 0.8333, 0.3333, 0.1157], ["Si", 0.0, 0.6667, 0.1157], ["Si", 0.0, 0.1667, 0.1157], ["C", 0.1667, 0.6667, 0.1301], ["C", 0.3333, 0.0, 0.1301], ["C", 0.1667, 0.1667, 0.1301], ["C", 0.3333, 0.5, 0.1301], ["C", 0.5, 0.8333, 0.1301], ["C", 0.5, 0.3333, 0.1301], ["C", 0.6667, 0.6667, 0.1301], ["C", 0.8333, 0.0, 0.1301], ["C", 0.6667, 0.1667, 0.1301], ["C", 0.8333, 0.5, 0.1301], ["C", 0.0, 0.8333, 0.1301], ["C", 0.0, 0.3333, 0.1301], ["Si", 0.1667, 0.6667, 0.1735], ["Si", 0.3333, 0.0, 0.1735], ["Si", 0.1667, 0.1667, 0.1735], ["Si", 0.3333, 0.5, 0.1735], ["Si", 0.5, 0.8333, 0.1735], ["Si", 0.5, 0.3333, 0.1735], ["Si", 0.6667, 0.6667, 0.1735], ["Si", 0.8333, 0.0, 0.1735], ["Si", 0.6667, 0.1667, 0.1735], ["Si", 0.8333, 0.5, 0.1735], ["Si", 0.0, 0.8333, 0.1735], ["Si", 0.0, 0.3333, 0.1735], ["C", 1.0, 0.5, 0.1878], ["C", 0.1667, 0.8333, 0.1878], ["C", 0.0, 0.0, 0.1878], ["C", 0.1667, 0.3333, 0.1878], ["C", 0.3333, 0.6667, 0.1878], ["C", 0.3333, 0.1667, 0.1878], ["C", 0.5, 0.5, 0.1878], ["C", 0.6667, 0.8333, 0.1878], ["C", 0.5, 1.0, 0.1878], ["C", 0.6667, 0.3333, 0.1878], ["C", 0.8333, 0.6667, 0.1878], ["C", 0.8333, 0.1667, 0.1878], ["Si", 1.0, 0.5, 0.2313], ["Si", 0.1667, 0.8333, 0.2313], ["Si", 0.0, 0.0, 0.2313], ["Si", 0.1667, 0.3333, 0.2313], ["Si", 0.3333, 0.6667, 0.2313], ["Si", 0.3333, 0.1667, 0.2313], ["Si", 0.5, 0.5, 0.2313], ["Si", 0.6667, 0.8333, 0.2313], ["Si", 0.5, 1.0, 0.2313], ["Si", 0.6667, 0.3333, 0.2313], ["Si", 0.8333, 0.6667, 0.2313], ["Si", 0.8333, 0.1667, 0.2313], ["C", 0.1667, 0.6667, 0.2458], ["C", 0.3333, 0.0, 0.2458], ["C", 0.1667, 0.1667, 0.2458], ["C", 0.3333, 0.5, 0.2458], ["C", 0.5, 0.8333, 0.2458], ["C", 0.5, 0.3333, 0.2458], ["C", 0.6667, 0.6667, 0.2458], ["C", 0.8333, 0.0, 0.2458], ["C", 0.6667, 0.1667, 0.2458], ["C", 0.8333, 0.5, 0.2458], ["C", 0.0, 0.8333, 0.2458], ["C", 0.0, 0.3333, 0.2458], ["H", 0.1667, 0.6667, 0.2704], ["H", 0.3333, 0.0, 0.2704], ["H", 0.1667, 0.1667, 0.2704], ["H", 0.3333, 0.5, 0.2704], ["H", 0.5, 0.8333, 0.2704], ["H", 0.5, 0.3333, 0.2704], ["H", 0.6667, 0.6667, 0.2704], ["H", 0.8333, 0.0, 0.2704], ["H", 0.6667, 0.1667, 0.2704], ["H", 0.8333, 0.5, 0.2704], ["H", 0.0, 0.8333, 0.2704], ["H", 0.0, 0.3333, 0.2704], ["O", 0.2709, 0.1341, 0.9059], ["O", 0.0305, 0.8245, 0.8445], ["O", 0.8168, 0.3292, 0.7266], ["Zr", 0.0091, 0.8511, 0.7555], ["Mg", 0.4321, 0.5507, 0.8644], ["Zr", 0.7841, 0.9687, 0.8712], ["O", 0.6609, 0.0124, 0.7232], ["O", 0.0097, 0.5517, 0.781], ["Mg", 0.4992, 0.3289, 0.693], ["O", 0.9983, 0.5026, 0.6677], ["O", 0.6455, 0.0257, 0.8461], ["O", 0.7302, 0.3241, 0.7867], ["Mg", 0.6306, 0.8997, 0.8123], ["Mg", 0.313, 0.868, 0.8106], ["O", 0.3251, 0.9717, 0.8517], ["O", 0.3331, 0.6578, 0.9626], ["O", 0.1666, 0.0123, 0.7269], ["Zr", 0.1728, 0.5145, 0.807], ["O", 0.7758, 0.5715, 0.8408], ["O", 0.3395, 0.1675, 0.9615], ["O", 0.6635, 0.8019, 0.9002], ["O", 0.4971, 0.4485, 0.8346], ["O", 0.3096, 0.7036, 0.7827], ["O", 0.9609, 0.4407, 0.8385], ["Mg", 0.3253, 0.499, 0.6941], ["O", 0.1568, 0.3331, 0.6684], ["O", 0.5245, 0.1341, 0.9087], ["Mg", 0.8258, 0.8119, 0.9305], ["Mg", 0.1601, 0.3299, 0.7526], ["Mg", 0.4611, 0.4046, 0.7549], ["O", 0.6473, 0.3221, 0.6669], ["O", 0.0043, 0.0073, 0.6663], ["O", 0.0624, 0.3002, 0.7929], ["Zr", 0.4929, 0.7547, 0.9285], ["O", 0.1692, 0.3253, 0.962], ["O", 0.8459, 0.1759, 0.9631], ["Mg", 0.6776, 0.496, 0.9387], ["Zr", 0.1502, 0.1423, 0.6955], ["Mg", 0.6579, 0.1722, 0.6899], ["O", 0.3212, 0.328, 0.7194], ["O", 0.6672, 0.3342, 0.9644], ["O", 0.9834, 0.9927, 0.961], ["Zr", 0.1552, 0.0041, 0.8671], ["Zr", 0.343, 0.058, 0.7546], ["Mg", 0.2994, 0.3294, 0.8167], ["O", 0.8334, 0.6515, 0.9069], ["O", 0.832, 0.8244, 0.7249], ["O", 0.9281, 0.1818, 0.8502], ["O", 0.1709, 0.8306, 0.9616], ["O", 0.5351, 0.7125, 0.8346], ["O", 0.9737, 0.0048, 0.7729], ["O", 0.6456, 0.4963, 0.722], ["O", 0.632, 0.4989, 0.7808], ["Zr", 0.983, 0.3472, 0.6997], ["Zr", 0.6604, 0.1566, 0.757], ["O", 0.8771, 0.699, 0.7863], ["O", 0.6512, 0.8188, 0.668], ["Zr", 0.802, 0.2394, 0.8269], ["O", 0.8067, 0.1211, 0.9069], ["O", 0.2401, 0.454, 0.844], ["O", 0.1709, 0.1402, 0.835], ["O", 0.9814, 0.668, 0.7299], ["Zr", 0.9766, 0.6439, 0.824], ["Zr", 0.7056, 0.2131, 0.9322], ["O", 0.1479, 0.8466, 0.9042], ["Mg", 0.9912, 0.0993, 0.814], ["Zr", 0.7953, 0.9627, 0.75], ["Zr", 0.328, 0.9946, 0.9307], ["Mg", 0.0044, 0.6794, 0.6858], ["O", 0.3268, 0.1813, 0.6673], ["O", 0.7671, 0.0872, 0.7858], ["O", 0.6494, 0.2751, 0.847], ["O", 0.8131, 0.8975, 0.8301], ["Zr", 0.6712, 0.653, 0.8163], ["Zr", 0.8083, 0.508, 0.7578], ["Zr", 0.9984, 0.6445, 0.926], ["O", 0.8282, 0.6685, 0.6668], ["O", 0.4948, 0.6729, 0.7183], ["O", 0.8342, 0.1907, 0.6678], ["Mg", 0.4465, 0.6665, 0.7632], ["O", 0.5002, 0.5019, 0.6682], ["O", 0.5053, 0.0085, 0.9615], ["O", 0.1867, 0.6896, 0.8345], ["O", 0.3793, 0.5534, 0.9099], ["O", 0.8067, 0.4034, 0.9119], ["O", 0.5179, 0.1759, 0.7257], ["O", 0.135, 0.3105, 0.9068], ["O", 0.6649, 0.8225, 0.9612], ["Mg", 0.1696, 0.6734, 0.7487], ["O", 0.1839, 0.8796, 0.7783], ["O", 0.3861, 0.2256, 0.7813], ["O", 0.5002, 0.4832, 0.9618], ["O", 0.3369, 0.6665, 0.6675], ["O", 0.3359, 0.4654, 0.7777], ["Mg", 0.1801, 0.4967, 0.9353], ["O", 0.8393, 0.663, 0.9626], ["Zr", 0.6774, 0.6715, 0.6966], ["Mg", 0.0692, 0.3884, 0.8719], ["Mg", 0.7032, 0.4485, 0.8777], ["O", 0.4004, 0.8506, 0.9072], ["O", 0.1094, 0.5708, 0.9001], ["Mg", 0.5196, 0.0856, 0.8661], ["Zr", 0.985, 0.1449, 0.9306], ["O", 0.0058, 0.1833, 0.7219], ["O", 0.483, 0.023, 0.782], ["O", 0.3326, 0.8443, 0.7264], ["O", 0.017, 0.51, 0.9614], ["O", 0.5105, 0.0005, 0.6667], ["O", 0.1592, 0.4892, 0.7239], ["Mg", 0.2396, 0.7617, 0.877], ["Mg", 0.5683, 0.3352, 0.8126], ["O", 0.1657, 0.8326, 0.6667], ["Zr", 0.3527, 0.3373, 0.9263], ["Zr", 0.4622, 0.8362, 0.6974], ["O", 0.533, 0.4129, 0.904], ["O", 0.6473, 0.7952, 0.7756], ["O", 0.9599, 0.9901, 0.8976]]}, "definitions": "The barrier for holes is the channel's valence edge less the insulator's, and that for electrons is the insulator's conduction edge less the channel's. By our own rule, the glass's valence edge passes over one filled level for every 20 anions, which in oxides usually puts it 0.2 to 0.7 eV under the highest, and with nitrogen can put it further. Its conduction edge passes over up to as many empty levels that are spread over fewer than ten atoms.", "notes_on_the_results": {"known_limit": "Against 12 measured cases on GaN and SiC, ten of this method's conduction edges were within about 0.8 eV, as often high as low. MgO's was about 3 eV too low, and that of an oxide of Al and Ti 1.5 eV too high. So a change in the barrier for electrons between insulators was no better than predicting none. "}, "run_times": ["r²SCAN and HSE06 on the channel's crystal (8 atoms): 8 s on 16 vCPUs (Intel Xeon).", "melt, quench and vibrations of the glass with PET-MAD, 6 runs (110 atoms): 1,913 to 2,056 s each on 4 vCPUs (AMD EPYC).", "r²SCAN relaxation of the glass in the DFT code, 6 runs (110 atoms): 125 to 583 s each on 16 vCPUs (AMD EPYC).", "levels of the glass in the DFT code, once with HSE06 and twice with dielectric-dependent PBE0, 6 runs (110 atoms): 225 to 669 s each on 16 vCPUs (AMD EPYC).", "melt and quench of the insulator on the channel with PET-MAD, 10 runs (285 atoms): 1,089 to 1,690 s each on 16 vCPUs (AMD EPYC, Intel Xeon).", "r²SCAN relaxation of the stack in the DFT code, 10 runs (381 atoms): 170 to 395 s each on 16 vCPUs (AMD EPYC, Intel Xeon)."]}